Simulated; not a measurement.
{"material": "YPb₃ on 3C-SiC(001)", "family": "contacts to silicon carbide", "design": {"semiconductor": "3C-SiC", "face": "(001)", "contact": "YPb3"}, "name": "YPb₃ on 3C-SiC(001)", "semiconductor": "3C-SiC", "semiconductor_face": "(001)", "contact": "YPb3", "contact_structure": "relaxed from COD 1522335", "contact_space_group": "Pm-3m", "spin": "none, so any magnetic order is left out", "terminating_element": null, "segregated_element": null, "method": "Periodic cells of alternating semiconductor and contact, each with two interfaces and its own orientation of the contact, which takes the strain. The learned potential PET-MAD chose each cell's endings and arrangement. Our DFT code then relaxed all but the semiconductor's middle in r²SCAN (PAW, 480 eV). A barrier joins r²SCAN's Fermi level to the bulk's HSE06 band edges through the electrostatic potential in that middle, with spin–orbit coupling in the valence edge. It and the interface energy are means of the cell's two interfaces. The interface energy is against the bulk semiconductor and the strained contact, whose strain energy is the learned potential's, at the chemical potentials given, which are in the middle of any range that is left free, and against the pure element for any added atoms. That with no reservoir has each cell at the potentials that favour it least, of those that the two crystals allow. A relaxation has settled once its forces are under 0.12 eV/Å and the next step promises under 0.03 eV, or once they are under 0.35 eV/Å and two steps have gained under 0.03 eV.", "check_against_measurements": {"summary": "This method failed its comparison with measurements on such contacts. Against 8 published barriers of cleanly laid or reacted contacts on bare 6H-SiC, it was 0.39 eV off (root mean square), and 0.18 eV too high on average. Seven more, on oxygen-covered 3C-SiC, were 0.71 eV too low. Over all 15, the difference between two contacts was 0.51 eV off, which is worse than the 0.41 eV of predicting none, and had the right sign in only 12 of 23 pairs that differ by 0.2 eV or more. Most compounds, and interface energies, are unchecked. The calculated gaps are 0.11 to 0.14 eV under the measured ones in Hara's thesis (Kyoto University). So these values are this method's, and aren't known to be a real contact's.", "properties": {}}, "notes": ["with one cell, the barrier is that of the arrangement found, and another search could give a different one", "every interface is clean and at 0 K; the search lets the outer 3 to 4 Å of each crystal mix, which for a reactive metal can take up most or all of the contact, as that may be only 11 Å thick", "the search is short and can miss the lowest arrangement, and the barriers have no image lowering or band bending", "the k-mesh is shifted to leave out the zone's centre, so states at a band's very edge aren't sampled; a negative barrier means that the Fermi level lies in the band, and its size is rough", "VASP supplied the band edges' small steps from the k-mesh to the true extrema, and the spin–orbit shift"], "electron_barrier_eV": 0.37, "hole_barrier_eV": 1.85, "hse06_band_gap_eV": 2.22, "interface_energy_J_per_m2": 1.51, "interface_energy_with_no_reservoir_J_per_m2": 2.15, "values_are": "means over the cells", "cells_without_a_result": 0, "barrier_standard_error_eV": 0.27, "barrier_standard_error_is": "from the 0.27 eV by which such a contact's cells usually scatter", "chemical_potentials_against_the_elements_eV": {"Si": -0.36, "C": -0.36, "Y": -0.75, "Pb": -0.25}, "cells": [{"contact_face": "(100)", "contact_strains_percent": [0.1, 0.1], "area_angstrom2": 47.4, "formula": "C45Pb19Si50Y9", "electron_barrier_eV": 0.37, "hole_barrier_eV": 1.85, "interface_energy_J_per_m2": 1.51, "rough_electron_barriers_at_the_semiconductors_upper_and_lower_faces_from_the_field_in_its_middle_eV": [0.32, 0.42], "k_mesh": [4, 4, 1], "largest_force_eV_per_angstrom": 0.048, "relaxation_settled": true, "thickest_mixed_layer_angstrom": 0.0, "contact_atoms": 28, "contact_atoms_over_3.6_angstrom_from_the_semiconductors": 20, "structure_from_the_learned_potential": {"lattice_angstrom": [[3.079, 6.157, 0.0], [-6.157, 3.079, 0.0], [0.096, -2.04, 39.023]], "species": ["Pb", "Pb", "Pb", "Pb", "Y", "Y", "Pb", "Pb", "Si", "Si", "Si", "Si", "Si", "C", "C", "C", "C", "C", "Si", "Si", "Si", "Si", "Si", "C", "C", "C", "C", "C", "Si", "Si", "Si", "Si", "Si", "C", "C", "C", "C", "C", "Si", "Si", "Si", "Si", "Si", "C", "C", "C", "C", "C", "Si", "Si", "Si", "Si", "Si", "C", "C", "C", "C", "C", "Si", "Si", "Si", "Si", "Si", "C", "C", "C", "C", "C", "Si", "Si", "Si", "Si", "Si", "C", "C", "C", "C", "C", "Si", "Si", "Si", "Si", "Si", "C", "C", "C", "C", "C", "Si", "Si", "Si", "Si", "Si", "C", "C", "C", "C", "C", "Si", "Si", "Si", "Si", "Si", "Y", "Pb", "Y", "Y", "Pb", "Pb", "Pb", "Pb", "Y", "Pb", "Y", "Pb", "Pb", "Pb", "Pb", "Pb", "Y", "Pb", "Y", "Pb"], "cartesian_positions_angstrom": [[-4.351, 4.727, -15.394], [-1.309, 3.178, -15.307], [-2.868, 7.827, -15.269], [0.166, 6.26, -15.072], [-0.206, 0.966, -12.965], [-2.915, 5.771, -12.69], [-3.373, 2.174, -12.554], [0.219, 4.304, -12.482], [-4.648, 4.636, -10.416], [-1.301, 1.544, -10.375], [-1.756, 4.631, -10.344], [-1.854, 7.676, -10.308], [1.854, 4.621, -10.287], [-1.541, 3.081, -9.296], [-4.625, 3.086, -9.278], [1.55, 6.183, -9.269], [-1.542, 6.148, -9.249], [1.536, 3.08, -9.244], [0.006, 6.162, -8.193], [-3.084, 3.061, -8.191], [-0.002, 3.101, -8.177], [0.008, 0.023, -8.152], [-3.086, 6.144, -8.139], [0.001, 7.693, -7.094], [-0.002, 4.632, -7.091], [-3.08, 4.597, -7.083], [-0.003, 1.561, -7.08], [-3.079, 7.704, -7.079], [-1.539, 4.616, -5.991], [-1.536, 7.696, -5.99], [-1.542, 1.544, -5.99], [1.536, 4.623, -5.989], [-4.619, 4.619, -5.986], [-4.618, 3.078, -4.903], [1.54, 3.082, -4.903], [1.538, 6.161, -4.903], [-1.539, 3.08, -4.902], [-1.54, 6.156, -4.904], [0.0, 6.157, -3.81], [-3.079, 3.079, -3.81], [-3.079, 6.157, -3.81], [0.0, 0.0, -3.81], [0.0, 3.079, -3.81], [-3.079, 1.539, -2.721], [-3.079, 4.618, -2.721], [-3.079, 7.696, -2.721], [0.0, 1.539, -2.721], [0.0, 4.618, -2.721], [1.539, 4.618, -1.633], [-1.539, 1.539, -1.633], [-1.539, 4.618, -1.633], [-1.539, 7.696, -1.633], [-4.618, 4.618, -1.633], [1.539, 6.157, -0.544], [-1.539, 3.079, -0.544], [-1.539, 6.157, -0.544], [-4.618, 3.079, -0.544], [1.539, 3.079, -0.544], [-3.079, 6.157, 0.544], [0.0, 0.0, 0.544], [0.0, 3.079, 0.544], [0.0, 6.157, 0.544], [-3.079, 3.079, 0.544], [-3.079, 7.696, 1.633], [0.0, 1.539, 1.633], [0.0, 4.618, 1.633], [-3.079, 1.539, 1.633], [-3.079, 4.618, 1.633], [-1.539, 4.618, 2.721], [-1.539, 7.696, 2.721], [-4.618, 4.618, 2.721], [1.539, 4.618, 2.721], [-1.539, 1.539, 2.721], [-1.539, 6.157, 3.81], [-4.618, 3.079, 3.81], [1.539, 3.079, 3.81], [1.539, 6.157, 3.81], [-1.539, 3.079, 3.81], [-0.0, 3.074, 4.899], [0.002, 6.156, 4.896], [-3.08, 3.077, 4.896], [-3.079, 6.155, 4.892], [0.003, 0.002, 4.899], [-3.103, 4.618, 5.986], [-3.064, 7.694, 5.986], [-0.005, 4.613, 5.989], [-3.066, 1.538, 5.994], [0.002, 1.537, 6.007], [1.55, 4.605, 7.056], [-1.567, 4.623, 7.052], [-1.519, 7.696, 7.075], [-1.534, 1.528, 7.094], [-4.625, 4.618, 7.101], [1.558, 6.134, 8.157], [-1.545, 6.16, 8.151], [-1.557, 3.084, 8.151], [-4.604, 6.152, 8.202], [-4.608, 3.075, 8.198], [0.005, 5.849, 9.151], [-0.026, 3.349, 9.213], [-3.058, 3.173, 9.268], [-3.081, 8.976, 9.271], [-3.051, 6.396, 9.31], [-4.876, 4.754, 11.143], [-0.059, 7.475, 11.361], [-1.367, 4.443, 11.443], [-3.403, 7.9, 11.9], [-1.038, 1.336, 13.818], [0.482, 4.178, 14.015], [-4.256, 2.831, 14.049], [-2.733, 5.665, 14.06], [-1.891, 3.446, 16.345], [-0.29, 6.52, 16.456], [-3.474, 7.866, 16.46], [-5.067, 4.864, 16.492], [-2.645, 5.664, 18.83], [0.377, 4.194, 18.876], [-1.158, 1.087, 18.885], [-4.19, 2.62, 18.865], [-1.995, 3.482, 21.345], [-0.266, 6.417, 21.359], [-3.305, 7.914, 21.217], [-5.091, 4.996, 21.368]]}, "structure_relaxed_in_r2scan": {"lattice_angstrom": [[3.079, 6.157, 0.0], [-6.157, 3.079, 0.0], [0.111, -2.159, 39.305]], "species": ["Pb", "Pb", "Pb", "Pb", "Y", "Y", "Pb", "Pb", "Si", "Si", "Si", "Si", "Si", "C", "C", "C", "C", "C", "Si", "Si", "Si", "Si", "Si", "C", "C", "C", "C", "C", "Si", "Si", "Si", "Si", "Si", "C", "C", "C", "C", "C", "Si", "Si", "Si", "Si", "Si", "C", "C", "C", "C", "C", "Si", "Si", "Si", "Si", "Si", "C", "C", "C", "C", "C", "Si", "Si", "Si", "Si", "Si", "C", "C", "C", "C", "C", "Si", "Si", "Si", "Si", "Si", "C", "C", "C", "C", "C", "Si", "Si", "Si", "Si", "Si", "C", "C", "C", "C", "C", "Si", "Si", "Si", "Si", "Si", "C", "C", "C", "C", "C", "Si", "Si", "Si", "Si", "Si", "Y", "Pb", "Y", "Y", "Pb", "Pb", "Pb", "Pb", "Y", "Pb", "Y", "Pb", "Pb", "Pb", "Pb", "Pb", "Y", "Pb", "Y", "Pb"], "cartesian_positions_angstrom": [[-4.432, 4.76, -15.434], [-1.356, 3.218, -15.369], [-2.898, 7.835, -15.162], [0.189, 6.307, -15.145], [-0.207, 1.048, -12.942], [-2.85, 5.446, -12.782], [-3.433, 2.108, -12.538], [0.304, 4.284, -12.516], [-4.6, 4.629, -10.416], [-1.324, 1.538, -10.36], [-1.763, 4.628, -10.324], [-1.844, 7.68, -10.288], [1.863, 4.615, -10.28], [-1.54, 3.076, -9.28], [-4.623, 3.09, -9.259], [1.551, 6.178, -9.254], [-1.545, 6.142, -9.227], [1.54, 3.07, -9.241], [0.005, 6.158, -8.182], [-3.085, 3.056, -8.182], [0.003, 3.1, -8.176], [0.01, 0.025, -8.148], [-3.087, 6.138, -8.136], [0.003, 7.691, -7.082], [0.0, 4.626, -7.081], [-3.08, 4.596, -7.072], [-0.001, 1.56, -7.073], [-3.079, 7.701, -7.074], [-1.538, 4.615, -5.989], [-1.537, 7.695, -5.989], [-1.54, 1.544, -5.987], [1.538, 4.622, -5.986], [-4.618, 4.617, -5.984], [-4.619, 3.077, -4.898], [1.54, 3.08, -4.898], [1.539, 6.16, -4.898], [-1.539, 3.08, -4.896], [-1.54, 6.155, -4.9], [0.0, 6.157, -3.81], [-3.079, 3.079, -3.81], [-3.079, 6.157, -3.81], [0.0, 0.0, -3.81], [0.0, 3.079, -3.81], [-3.079, 1.539, -2.721], [-3.079, 4.618, -2.721], [-3.079, 7.696, -2.721], [0.0, 1.539, -2.721], [0.0, 4.618, -2.721], [1.539, 4.618, -1.633], [-1.539, 1.539, -1.633], [-1.539, 4.618, -1.633], [-1.539, 7.696, -1.633], [-4.618, 4.618, -1.633], [1.539, 6.157, -0.544], [-1.539, 3.079, -0.544], [-1.539, 6.157, -0.544], [-4.618, 3.079, -0.544], [1.539, 3.079, -0.544], [-3.079, 6.157, 0.544], [0.0, 0.0, 0.544], [0.0, 3.079, 0.544], [0.0, 6.157, 0.544], [-3.079, 3.079, 0.544], [-3.079, 7.696, 1.633], [0.0, 1.539, 1.633], [0.0, 4.618, 1.633], [-3.079, 1.539, 1.633], [-3.079, 4.618, 1.633], [-1.539, 4.618, 2.721], [-1.539, 7.696, 2.721], [-4.618, 4.618, 2.721], [1.539, 4.618, 2.721], [-1.539, 1.539, 2.721], [-1.539, 6.157, 3.81], [-4.618, 3.079, 3.81], [1.539, 3.079, 3.81], [1.539, 6.157, 3.81], [-1.539, 3.079, 3.81], [-0.002, 3.08, 4.899], [0.002, 6.159, 4.894], [-3.079, 3.078, 4.896], [-3.077, 6.159, 4.89], [0.003, 0.006, 4.898], [-3.091, 4.622, 5.976], [-3.06, 7.698, 5.975], [-0.005, 4.622, 5.986], [-3.065, 1.537, 5.988], [-0.002, 1.546, 5.998], [1.558, 4.62, 7.043], [-1.565, 4.63, 7.061], [-1.518, 7.698, 7.071], [-1.537, 1.542, 7.096], [-4.62, 4.627, 7.081], [1.569, 6.146, 8.145], [-1.554, 6.163, 8.165], [-1.555, 3.1, 8.161], [-4.596, 6.172, 8.151], [-4.606, 3.077, 8.151], [0.024, 5.886, 9.154], [0.015, 3.265, 9.221], [-3.092, 3.222, 9.263], [-3.057, 9.064, 9.273], [-3.093, 6.396, 9.31], [-4.911, 4.774, 11.33], [-0.083, 7.535, 11.345], [-1.382, 4.562, 11.31], [-3.39, 7.887, 11.85], [-1.171, 1.228, 13.918], [0.404, 4.108, 13.961], [-4.278, 2.765, 14.126], [-2.713, 5.625, 14.049], [-1.911, 3.416, 16.456], [-0.297, 6.479, 16.581], [-3.472, 7.825, 16.442], [-5.115, 4.852, 16.592], [-2.684, 5.625, 18.959], [0.391, 4.19, 19.039], [-1.189, 1.068, 19.077], [-4.258, 2.61, 19.044], [-2.018, 3.504, 21.605], [-0.288, 6.424, 21.568], [-3.352, 7.842, 21.509], [-5.094, 4.922, 21.549]]}}], "notes_on_the_results": {"notes": ["the search could add or remove atoms at the chemical potentials given, as if from a reservoir, and the interface energy includes what that gained; had the two crystals been their only source, with pure elements left over, the same cells would give 2.15 J/m², or less if those elements reacted in turn"]}, "run_times": ["structure search with the learned potential PET-MAD (123 atoms): 597 s on 16 vCPUs (AMD EPYC).", "r²SCAN relaxation in our DFT code (123 atoms): 76 s on 16 vCPUs (AMD EPYC).", "r²SCAN single point in our DFT code (123 atoms): 198 s on 16 vCPUs (AMD EPYC)."]}